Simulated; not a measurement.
{"formula": "Y4Mo2Ga3C3", "space_group": "C2/c", "property": "relaxed structure and formation energy", "method": {"name": "r²SCAN", "program": "dft", "known_error": "On alloys and other crystals with few anions or none in our tests, it missed measured formation enthalpies by 0.05 eV per atom and volumes by 1.5% on average. Its competing phases and elements may have used any of our builds. Put on one zero, their energies agreed within 0.13 meV per atom in nine of ten, but about one magnetic run in fifty ended in another state."}, "notes": ["A learned potential took the relaxation's first steps, and DFT finished it. No distortion of lower symmetry was looked for, except any that an order of spins or orbitals brings, so the crystal may be unstable against one.", "The hull is built from a list of measured and predicted phases of these elements, in the same method. Most of those were relaxed by a learned potential and then loosely by DFT, which in a few left the potential's cell as it was.", "In our tests the cohesive energies of 22 transition metals missed by 0.4 eV per atom on average, and a compound carries its elements' errors in proportion.", "The states at the Fermi level are averaged over about 0.1 eV.", "A label such as Y1 counts that element's sites, in the structure's order.", "Our list of phases has no other structure of this formula, so none was compared."], "values": {"formation_energy_eV_per_atom": -0.549, "energy_above_hull_meV_per_atom": 32, "cohesive_energy_eV_per_atom": 5.47, "band_gap_eV": 0.0, "states_at_fermi_level_per_eV_per_atom": 0.44, "unenhanced_sommerfeld_coefficient_mJ_per_K2_per_mol_of_atoms": 1.03, "density_g_per_cm3": 6.32, "volume_Å3_per_atom": 17.36, "magnetic_order": "none", "dimensions_of_bonding": 3, "is_polar": false, "nearest_neighbours_Å": {"Mo–C": 2.09, "Y–C": 2.47, "Ga–Ga": 2.54}, "neighbours": {"Y1 and Y2": "3 C at 2.47 to 2.52 Å, 3 Ga at 2.99 to 3.07 Å, 4 Mo at 3.13 to 3.58 Å and 5 Y at 3.34 to 3.57 Å", "Mo": "3 C (1 at 2.09, 1 at 2.11 and 1 at 2.14 Å), 3 Ga (1 at 2.81, 1 at 2.83 and 1 at 2.92 Å), 1 Mo at 2.85 Å and 6 Y at 3.13 to 3.43 Å", "Ga1 and Ga2": "2 Ga at 2.54 Å (60° apart), 2 Mo at 2.81 to 2.92 Å and 4 Y at 2.99 to 3.07 Å", "C1": "2 Mo at 2.14 Å (180° apart) and 4 Y (2 at 2.47 and 2 at 2.49 Å) [CMo₂Y₄ octahedron, angles 85 to 95°]", "C2": "2 Mo at 2.09 and 2.11 Å (85° apart) and 4 Y (2 at 2.47, 1 at 2.50 and 1 at 2.52 Å) [CMo₂Y₄ octahedron, angles 84 to 103°]"}, "lowest_mixture_of_other_formulas": [{"formula": "Y2Mo2C3", "space_group": "C2/m", "share_of_atoms": 0.583, "formation_energy_eV_per_atom": -0.446, "structure_is_by_analogy": true}, {"formula": "YGa2", "space_group": "P6/mmm", "share_of_atoms": 0.25, "formation_energy_eV_per_atom": -0.773, "structure_is_from": "the Materials Project"}, {"formula": "YGa", "space_group": "Cmcm", "share_of_atoms": 0.167, "formation_energy_eV_per_atom": -0.764, "structure_is_from": "the Materials Project"}], "energy_above_that_mixture_meV_per_atom": 32}, "structure": {"cell": {"a": 10.214, "b": 5.978, "c": 14.127, "beta": 105}, "sites": [["Y", "8f", 0.1202, 0.0712, 0.1046], ["Y", "8f", 0.2067, 0.0907, 0.3953], ["Mo", "8f", 0.0633, 0.412, 0.9293], ["Ga", "4e", 0, 0.827, 0.25], ["Ga", "8f", 0.1224, 0.4596, 0.2456], ["C", "4c", 0.25, 0.25, 0], ["C", "8f", 0.0744, 0.2754, 0.4999]], "relaxed_in": "r²SCAN", "before_relaxation": {"source": "a calculated one from the Open Quantum Materials Database", "space_group": "C2/c", "cell": {"a": 10.215, "b": 5.973, "c": 14.227, "beta": 104.76}, "sites": [["Y", "8f", 0.1196, 0.0717, 0.1038], ["Y", "8f", 0.2075, 0.0893, 0.3962], ["Mo", "8f", 0.0637, 0.4118, 0.9294], ["Ga", "4e", 0, 0.8292, 0.25], ["Ga", "8f", 0.1249, 0.456, 0.2465], ["C", "4c", 0.25, 0.25, 0], ["C", "8f", 0.0751, 0.2744, 0.5002]]}}, "notes_on_the_results": {"notes": ["Through its 3 C, each Y shares edges with 2 Y and 1 Mo, and corners with 5 Y (Y–C–Y 84 to 180°) and 4 Mo. Through its 3 C, Mo shares edges with 2 Y and 1 Mo, and corners with 8 Y and 1 Mo (Mo–C–Mo 180°). That count leaves out Ga.", "The formation energy is relative to hcp Y (ferromagnetic in r²SCAN, unlike the real metal; the moments lower that metal by about 40 meV per Y atom), bcc Mo, α-Ga and graphite.", "No lower state came from starting with parallel or opposed spins."]}, "run_times": {"relaxation_and_ground_state": ["The learned potential PET-MAD, first guess at the structure, which DFT may not use (24 atoms): 10 s on 4 vCPUs (Intel Xeon).", "r²SCAN single point (24 atoms, 24 k-points, spin-polarised): 31 s on 4 vCPUs (AMD EPYC).", "r²SCAN single point, 12 runs: from 9 s (24 atoms, 100 k-points, light settings) to 46 s (48 atoms, 50 k-points, spin-polarised, light settings) on 16 vCPUs, summing to 5.8 min.", "r²SCAN relaxation (24 atoms, 90 k-points, 5 steps): 19 s on 16 vCPUs (AMD EPYC).", "r²SCAN single point with band energies (24 atoms, 120 k-points, bands at 169 k-points): 33 s on 16 vCPUs (AMD EPYC).", "Together these used 1.8 vCPU-hours."]}}